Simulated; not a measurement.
{"formula": "SiAs4Se8", "space_group": "F-43m", "property": "point defect", "of": {"defect": "Se vacancy", "site": ["Se", "16e", 0.6193, 0.6193, 0.6193]}, "method": {"name": "HSE06 supercell at one k-point, with the atoms held where r²SCAN+rVV10 left them after a search in PBEsol, and corrected for its size", "program": "VASP 6.6.1, with our DFT code for the band gap and the permittivities, our DFT code for the step to the valence-band top, and pydefect 0.10.1 for the correction", "known_error": "Seven anion vacancies' levels were 0.5 eV from measured ones on average. Any check of this hybrid's levels against measurement, here or in the notes, used r²SCAN's step from the supercell's highest filled level to the valence-band top. None was repeated with the hybrid's own step, which is used here. That step is calculated in our DFT code, and is taken to be the same in VASP."}, "caution": "Some of these results are doubtful; see the notes after them.", "values": {"host_band_gap_eV": 1.03, "stable_charges": [2, 0], "further_charges_may_be_stable": true, "transition_levels": [{"charges": "+2/0", "above_valence_band_eV": 0.38, "below_conduction_band_eV": 0.65}]}, "structure": {"cell": {"a": 10.911}, "sites": [["Si", "4a", 0, 0, 0], ["As", "16e", 0.3853, 0.3853, 0.3853], ["Se", "16e", 0.1207, 0.1207, 0.1207], ["Se", "16e", 0.6193, 0.6193, 0.6193]], "relaxed_in": "r²SCAN+rVV10", "starting_structure": "a calculated one from the Open Quantum Materials Database"}, "ground_state": {"method": "r²SCAN+rVV10", "program": "our DFT code", "energy_above_hull_meV_per_atom": 49, "magnetic_order": "none"}, "notes_on_the_results": {"notes": ["Charges from +2 to 0 were calculated, in a supercell of 52 atoms whose images lie 10.9 Å apart. There, at one mean-value k-point, away from Γ, VASP relaxed eight defect structures with PBEsol, and then, with r²SCAN+rVV10, the best at each charge that the defect held. A relaxation stops, often at its first step in the second functional, once it is predicted to gain under 4 meV more in the first or 8 meV in the second, and that gain is counted. One that runs out of steps may have up to 50 meV left. The size correction (after Kumagai and Oba) uses a static permittivity of 28. Of two sites it is on the one that is lowest at a charge of +2, by 0.06 eV in PBEsol. Its other charges were started only there, and on another site its levels may differ.", "VASP then ran HSE06 on three of the defect's structures and on the perfect cell, with the atoms held. Those are the states that were stable in r²SCAN or might become so, and the hybrid hasn't tested any other charge. The valence-band top is the perfect cell's highest level, moved by HSE06's own step from its k-point to the true top, and the gap of 1.0 eV is HSE06's by our DFT code. The step from the perfect cell's highest filled level to the valence-band top is 0.39 eV, by two HSE06 runs in our DFT code on r²SCAN+rVV10's structures: the perfect supercell at its one k-point, and the crystal's own cell on a k-mesh. Having only one k-point shifts that level, usually downwards through the exact exchange, and counting the step from it cancels that error.", "As the Fermi level rises through the gap, the defect's charge goes from +2 to 0. (+2/0) lies 0.38 eV above the valence-band top and 0.65 eV below the conduction-band bottom. It takes more than one electron at once (negative U), and there the charge +1 lies 0.36 eV higher. No negative state was found to be stable in the gap.", "Counting from the valence-band top, the study from r²SCAN+rVV10's energies, in the same gap, has (+2/0) at 0.25 eV.", "At a charge of +2, its 3 nearest As (at first 2.56 Å away) move about 0.35 Å outwards. At a charge of 0, its 3 nearest As (at first 2.56 Å away) move by up to 0.4 Å outwards and 0.5 Å inwards.", "No run was made at a negative charge, since the search stops where PBEsol shows no level of the defect's own for more electrons, so such a state isn't ruled out. Not every starting structure settled in the search for a distortion that traps an electron at a charge of +2, so a lower state at a charge of +1 may have been missed.", "The remaining notes are on the crystal's structure and ground state.", "At its size, the gap in r²SCAN+rVV10 is typically 20 to 40% too narrow, by our tests, and can be under half the real one."]}, "run_times": {"this_property": ["Our DFT code, r²SCAN single point, 2 runs (13 atoms): 17 s (5×5×5 k-mesh) and 18 s (3×3×3 k-mesh) on 4 vCPUs (Intel Xeon Platinum 8259CL).", "Our DFT code, r²SCAN single point with band energies, 2 runs (13 atoms, 4×4×4 k-mesh): 17 s (bands at 21 k-points) and 30 s (bands at 34 k-points) on 4 vCPUs.", "Our DFT code, HSE06 single point (13 atoms, 4×4×4 k-mesh): 64 s on 16 vCPUs (AMD EPYC).", "Our DFT code, r²SCAN single point with band energies (13 atoms, 4×4×4 k-mesh, bands at 4 k-points): 14 s on 4 vCPUs (AMD EPYC).", "Our DFT code, r²SCAN DFPT Γ-point phonons, permittivity and Born charges with their ground state (13 atoms, 4×4×4 k-mesh, 6×6×6 k-mesh for the density and further k-points of its own for the field's response): 80 s on 16 vCPUs (AMD EPYC).", "pydefect, finite-size charge corrections, 9 runs: 2 to 3 s each on 4 vCPUs, summing to 20 s.", "Our DFT code, HSE06 single point of the perfect supercell for the step to the valence-band top (52 atoms, 1 k-point): 60 s on 16 vCPUs (Intel Xeon).", "Our DFT code, HSE06 single point with band edges for the step to the valence-band top (13 atoms, 80 k-points): 2.1 min on 16 vCPUs (Intel Xeon).", "Its runs, timed or not, include those on the perfect crystal, and the semilocal search for the defect's structures."]}}